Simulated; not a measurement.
{"formula": "Li12Mo5O17", "space_group": "P-1", "property": "relaxed structure and formation energy", "method": {"name": "r²SCAN+U (U = 2.7 eV on Mo)", "program": "dft", "known_error": "On oxides and halides with a U in our tests, it missed measured formation enthalpies by 0.03 eV per atom and volumes by 1% on average. Its competing phases and elements may have used any of our builds. Put on one zero, their energies agreed within 0.13 meV per atom in nine of ten, but about one magnetic run in fifty ended in another state."}, "notes": ["DFT took every step of the relaxation. No distortion of lower symmetry was looked for, except any that an order of spins or orbitals brings, so the crystal may be unstable against one.", "The hull is built from a list of measured and predicted phases of these elements, in the same method. Most of those were relaxed by a learned potential and then loosely by DFT, which in a few left the potential's cell as it was.", "The energies of the metals with a U, and of O₂, F₂ and Cl₂, each have a shift that is fitted to measured formation enthalpies.", "A label such as Li1 counts that element's sites, in the structure's order.", "The formation energy is relative to bcc Li, Mo's fitted energy and O₂'s fitted energy.", "Our list of phases has no other structure of this formula, so none was compared.", "The gap in r²SCAN+U may be too narrow, but a U on Mo or W can also open a gap in a crystal that is really a metal.", "r²SCAN+U can choose the wrong magnetic order, or give one to a crystal that really has none."], "caution": "Some of these results are doubtful; see the notes after them.", "values": {"formation_energy_eV_per_atom": -2.166, "energy_above_hull_meV_per_atom": 28, "band_gap_eV": 1.24, "gap_is_direct": true, "least_direct_gap_eV": 1.24, "density_g_per_cm3": 4.42, "volume_Å3_per_atom": 9.23, "magnetic_order": "ferrimagnetic", "kind_of_order_is_decided_in_this_method": false, "net_moment_μB_per_formula_unit": 1.0, "dimensions_of_bonding": 3, "is_polar": false, "nearest_neighbours_Å": {"Mo–O": 1.8, "Li–O": 1.92}, "neighbours": {"Li1, Li2, Li4, Li5, Li6, Li8, Li9, Li10, Li11 and Li12": "6 O at 1.92 to 2.39 Å [LiO₆ octahedron, uneven bonds, angles 79 to 103°]", "Li3 and Li7": "6 O at 1.99 to 2.30 Å [LiO₆ octahedron, uneven bonds, angles 78 to 98°]", "Mo1 and Mo4": "6 O at 1.80 to 2.16 Å [MoO₆ octahedron, uneven bonds, angles 79 to 97°]", "Mo2, Mo3 and Mo5": "6 O at 1.89 to 2.15 Å [MoO₆ octahedron, uneven bonds, angles 82 to 96°]", "O1, O3, O5, O11, O15, O16 and O17": "1 Mo at 1.80 to 1.92 Å and 5 Li at 1.92 to 2.29 Å", "O2, O4, O6, O8, O12 and O13": "2 Mo at 1.99 to 2.12 Å and 4 Li at 2.04 to 2.30 Å", "O7 and O9": "3 Mo at 2.05 to 2.16 Å and 3 Li at 2.13 to 2.31 Å", "O10": "3 Mo (1 at 2.07, 1 at 2.09 and 1 at 2.15 Å) and 3 Li (1 at 2.11, 1 at 2.28 and 1 at 2.39 Å)", "O14": "4 Li at 2.04 to 2.08 Å and 2 Mo at 2.07 and 2.12 Å"}, "shortest_distances_of_other_pairs_Å": {"Li–Li": 2.65, "Li–Mo": 2.79, "Mo–Mo": 3.0}, "lowest_mixture_of_other_formulas": [{"formula": "Li4MoO5", "space_group": "C2/c", "share_of_atoms": 0.686, "formation_energy_eV_per_atom": -2.256, "structure_is_from": "OQMD"}, {"formula": "LiMoO2", "space_group": "R-3m", "share_of_atoms": 0.314, "formation_energy_eV_per_atom": -2.058, "structure_is_from": "the Materials Project"}], "energy_above_that_mixture_meV_per_atom": 28}, "structure": {"cell": {"a": 6.544, "b": 9.037, "c": 11.516, "alpha": 100.88, "beta": 96.71, "gamma": 107.34}, "sites": [["Li", "2i", 0.0178, 0.1639, 0.0725], ["Li", "2i", 0.0481, 0.6655, 0.5785], ["Li", "2i", 0.0941, 0.4768, 0.2135], ["Li", "2i", 0.1066, 0.9797, 0.7267], ["Li", "2i", 0.1675, 0.8064, 0.3717], ["Li", "2i", 0.2035, 0.6316, 0.0121], ["Li", "2i", 0.2947, 0.7734, 0.8216], ["Li", "2i", 0.3488, 0.6047, 0.4444], ["Li", "2i", 0.3813, 0.0991, 0.9618], ["Li", "2i", 0.4267, 0.9184, 0.5972], ["Li", "2i", 0.4326, 0.4181, 0.106], ["Li", "2i", 0.4702, 0.7311, 0.2519], ["Mo", "2i", 0.1663, 0.3174, 0.8795], ["Mo", "2i", 0.223, 0.1323, 0.5176], ["Mo", "2i", 0.2516, 0.4561, 0.6585], ["Mo", "2i", 0.2833, 0.9552, 0.1596], ["Mo", "2i", 0.3085, 0.2762, 0.3033], ["O", "2i", 0.0073, 0.2453, 0.2487], ["O", "2i", 0.0407, 0.0834, 0.8902], ["O", "2i", 0.0457, 0.5755, 0.3953], ["O", "2i", 0.1133, 0.9123, 0.5419], ["O", "2i", 0.1256, 0.3962, 0.0356], ["O", "2i", 0.1591, 0.7312, 0.1856], ["O", "2i", 0.193, 0.2346, 0.6946], ["O", "2i", 0.2265, 0.5304, 0.8394], ["O", "2i", 0.2373, 0.0423, 0.3367], ["O", "2i", 0.2795, 0.356, 0.4789], ["O", "2i", 0.2935, 0.8745, 0.9957], ["O", "2i", 0.3468, 0.182, 0.1356], ["O", "2i", 0.3619, 0.6797, 0.6358], ["O", "2i", 0.4153, 0.507, 0.2802], ["O", "2i", 0.4371, 0.0167, 0.78], ["O", "2i", 0.4458, 0.3279, 0.9203], ["O", "2i", 0.4789, 0.8343, 0.4289]], "relaxed_in": "r²SCAN+U (U = 2.7 eV on Mo)", "before_relaxation": {"source": "a calculated one from the Materials Project", "space_group": "P-1", "cell": {"a": 6.657, "b": 9.291, "c": 11.63, "alpha": 101.21, "beta": 96.51, "gamma": 107.15}, "sites": [["Li", "2i", 0.014, 0.1547, 0.0772], ["Li", "2i", 0.0468, 0.66, 0.5777], ["Li", "2i", 0.0968, 0.4873, 0.2207], ["Li", "2i", 0.1019, 0.973, 0.7257], ["Li", "2i", 0.1693, 0.8045, 0.3715], ["Li", "2i", 0.2243, 0.6396, 0.0118], ["Li", "2i", 0.2941, 0.7702, 0.8166], ["Li", "2i", 0.353, 0.6124, 0.4451], ["Li", "2i", 0.3803, 0.1058, 0.9615], ["Li", "2i", 0.4278, 0.9228, 0.5962], ["Li", "2i", 0.4443, 0.4343, 0.1028], ["Li", "2i", 0.4801, 0.7374, 0.2491], ["Mo", "2i", 0.1556, 0.3129, 0.8815], ["Mo", "2i", 0.2196, 0.1318, 0.5166], ["Mo", "2i", 0.2529, 0.4537, 0.6599], ["Mo", "2i", 0.2882, 0.9559, 0.1596], ["Mo", "2i", 0.3127, 0.2836, 0.3041], ["O", "2i", 0.0086, 0.2519, 0.2505], ["O", "2i", 0.0428, 0.0833, 0.8903], ["O", "2i", 0.047, 0.5784, 0.3953], ["O", "2i", 0.1123, 0.9129, 0.541], ["O", "2i", 0.1165, 0.3942, 0.0324], ["O", "2i", 0.1704, 0.7357, 0.1859], ["O", "2i", 0.1856, 0.2328, 0.6959], ["O", "2i", 0.2323, 0.5276, 0.8414], ["O", "2i", 0.2404, 0.0515, 0.3342], ["O", "2i", 0.2813, 0.3537, 0.4811], ["O", "2i", 0.2927, 0.8759, 0.9939], ["O", "2i", 0.343, 0.1788, 0.1372], ["O", "2i", 0.3603, 0.6736, 0.6356], ["O", "2i", 0.4174, 0.5123, 0.2805], ["O", "2i", 0.4315, 0.0123, 0.7781], ["O", "2i", 0.4485, 0.3276, 0.92], ["O", "2i", 0.4815, 0.8373, 0.4294]]}}, "notes_on_the_results": {"notes": ["Through its 6 O, each Li shares edges with 7 to 9 Li and 3 to 5 Mo, and corners with 3 to 5 Li (Li–O–Li 165 to 177°) and 1 to 3 Mo. Through their 6 O, Mo1 and Mo4 each share edges with 10 Li and 2 Mo, and corners with 5 Li and 1 Mo (Mo–O–Mo 174 to 175°). Through its 6 O, Mo2 shares edges with 9 Li and 3 Mo, and corners with 4 Li and 2 Mo (Mo–O–Mo 174 to 175°). Through their 6 O, Mo3 and Mo5 each share edges with 9 Li and 3 Mo, and corners with 5 Li and 1 Mo (Mo–O–Mo 176°).", "Started from a learned potential's guess instead, DFT ends with 1 of the 68 atoms over 0.15 Å from the places that are given, by up to 0.15 Å for O. That is 565 meV higher for all 68 atoms together, though on another k-mesh.", "The Li₄MoO₅ in the mixture lies 11 meV per atom below a measured form, which is in space group P-1 (COD 1535531).", "The relaxed crystal is itself among the listed phases, one from the Materials Project, and the Materials Project or the COD lists a sample in its space group.", "The magnetic order is undecided, since the lowest states are too close to rank with confidence.", "The gap depends on the order: in r²SCAN+U and on the same k-points, another state, with opposed spins and no net moment, has a gap that is 0.09 eV wider.", "In its magnetic order, a distortion shifts atoms by up to 0.02 Å, which is averaged out in the structure that is given.", "Occupations of the d shells' natural orbitals, out of 1 for each spin, with U = 2.7 eV on Mo: Mo1, majority 0.98, 0.41, 0.38, 0.36, 0.34 and minority 0.39, 0.37, 0.32, 0.29, 0.24; Mo2, majority 0.98, 0.96, 0.38, 0.32, 0.31 and minority 0.35, 0.30, 0.24, 0.20, 0.18; Mo3, majority 0.97 × 2, 0.39, 0.32, 0.31 and minority 0.35, 0.30, 0.24, 0.20, 0.17; Mo4, majority 0.98, 0.41, 0.38, 0.36, 0.33 and minority 0.39, 0.37, 0.31, 0.30, 0.24. Other sites are left out.", "The electrons with a U may settle in several states, and this is the lowest that a search found in this cell.", "The band gap is direct, at the zone-boundary point k = (−0.5, 0.5, 0.5). Both edges of the gap belong to the majority spin. The valence bands are as high at the zone-boundary point k = (0.5, −0.5, 0), to within 0.01 eV. Here k is in the reciprocal axes of the conventional cell.", "A U works against bonds between atoms of Mo or W, and favours moments in their place. In our tests the U stretched the Mo–Mo pairs of four halides 0.6 to 0.7 Å beyond their measured lengths, which r²SCAN alone missed by 0.2 to 0.3. It stretched two other crystals' by 0.2, and left several as they were. In this crystal, atoms of Mo or W have moments, and their polyhedra share edges or faces. Not all such neighbours really bond. But if these do, their moments, their couplings and the gap may be false, and a form with shorter bonds may be more stable. An oxide may also seem much more stable than it is: of 36 with such moments, the U lowered the energy above the hull in 28, and by over 100 meV per atom in 11."]}, "run_times": {"relaxation_and_ground_state": ["The learned potential PET-MAD, first guess at the structure, which DFT may not use (68 atoms): 29 s on 4 vCPUs (AMD EPYC).", "r²SCAN+U single point, 148 runs: from 13 s (68 atoms, 12 k-points, light settings) to 15 min (136 atoms, 36 k-points, spin-polarised) on 16 vCPUs, summing to 3.1 h.", "r²SCAN+U search for the lowest filling of the orbitals, 9 runs (68 atoms, 6 k-points, spin-polarised, light settings): 39 s to 20 min each on 16 vCPUs (AMD EPYC), summing to 83 min.", "r²SCAN+U relaxation, 24 runs: from 28 s (68 atoms, 36 k-points, 2 steps) to 25 min (136 atoms, 3×3×3 k-mesh, spin-polarised, 15 steps) on 16 vCPUs (AMD EPYC), summing to 2.4 h.", "r²SCAN+U single point, 23 runs (spin-polarised): from 1.7 min (68 atoms, 36 k-points, light settings) to 15 min (68 atoms, 16 k-points) on 16 vCPUs (AMD EPYC), summing to 2.6 h.", "r²SCAN+U single point, 8 runs (spin-polarised): from 14 min (68 atoms, 72 k-points) to 60 min (136 atoms, 36 k-points) on 32 vCPUs, summing to 3.2 h.", "r²SCAN+U relaxation, 7 runs (spin-polarised): from 51 min (68 atoms, 36 k-points, 11 steps) to 4.5 h (136 atoms, 24 k-points, 11 steps) on 32 vCPUs, summing to 12 h.", "r²SCAN+U single point with band energies, 3 runs (68 atoms, 72 k-points, spin-polarised): from 2.7 min (bands at 48 k-points) to 3.9 min (bands at 60 k-points) on 16 vCPUs (AMD EPYC), summing to 9.8 min.", "Together these used 640 vCPU-hours."]}}